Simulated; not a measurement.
{"formula": "CaCuN", "space_group": "P4_2/mmc", "property": "point defect", "of": {"defect": "La on Ca's site"}, "method": {"name": "r²SCAN supercell at one k-point, searched from several starting structures in PBEsol, corrected for its size, and set against HSE06's band edges", "program": "VASP 6.6.1, with our DFT code for the band edges and the permittivity, and pydefect 0.10.1 for the correction"}, "notes": ["Charges from +1 to −1 were calculated, in a supercell of 48 atoms whose images lie 10.0 Å apart. There, at one mean-value k-point, away from Γ, VASP relaxed nine defect structures with PBEsol, and then, with r²SCAN, the best at each charge that the defect held. A relaxation stops, often at its first step in the second functional, once it is predicted to gain under 4 meV more in the first or 8 meV in the second, and that gain is counted. One that runs out of steps may have up to 50 meV left. The size correction (after Kumagai and Oba) uses a static permittivity of 12.2 to 17.6 by axis, from our DFT code's perturbation theory with r²SCAN. That functional gives this crystal a direct gap of only 0.51 eV, so the permittivity is a rough one, from a coarse k-mesh that avoids the points of high symmetry.", "Only the nearest neighbours are listed, so longer bonds may be left out."], "caution": "Some of these results are doubtful; see the notes after them.", "values": {"host_band_gap_eV": 1.38, "stable_charges": [1, 0], "further_charges_may_be_stable": true, "transition_levels": [{"charges": "+1/0", "above_valence_band_eV": 1.37, "below_conduction_band_eV": 0.01, "kind": "shallow donor"}], "formation_energy_with_fermi_level_at_valence_band_top_eV": {"+1": -0.49, "0": 0.88}, "formation_energy_with_fermi_level_in_mid_gap_eV": 0.2, "growth_for_these_energies": {"favours_the_defect": "most", "chemical_potentials_from_elements_at_0_K_eV": {"La": -1.97, "Ca": -0.88}, "in_equilibrium_with": ["elemental Cu", "solid LaN from our own calculations"]}}, "structure": {"cell": {"a": 3.667, "c": 6.755}, "sites": [["Ca", "2e", 0, 0, 0.25], ["Cu", "2b", 0.5, 0.5, 0], ["N", "2c", 0, 0.5, 0]], "relaxed_in": "r²SCAN", "starting_structure": "a calculated one from the Alexandria database"}, "ground_state": {"method": "r²SCAN", "program": "our DFT code", "energy_above_hull_meV_per_atom": 0, "magnetic_order": "none"}, "notes_on_the_results": {"notes": ["Aligned by the mean electrostatic potential, HSE06's valence-band top lies 0.73 eV below r²SCAN's, and its conduction-band bottom 0.15 eV above r²SCAN's, whose gap is 0.50 eV with the supercell's settings. Unless it is said below, a deep level stays put while those edges move, so its depth changes by that edge's shift.", "The level (+1/0) is shallow: no deeper state of its electron was found by a search that began in PBEsol, and a hydrogen-like model with a calculated band mass of 0.25 free-electron masses binds it by roughly 0.014 eV.", "At a charge of +1, it has 4 N at 2.48 Å, where Ca had 4 N at 2.49 Å.", "Where La has a partly filled d or f shell, its levels are less sure, since r²SCAN misplaces such a shell. At a charge of −1 the extra electrons spread widely from each of the search's usual starting structures that settled in PBEsol, whose conduction band lies too low. So three distorted starting structures were relaxed again at a k-point where that band lies 0.10 eV higher. None gave a settled structure with those electrons localised in the gap. A DX centre isn't ruled out.", "N₂ is taken as no richer than at 1000 K and 1 bar, and all else is at 0 K. With the Fermi level less than 0.49 eV above the valence-band top its energy is below zero, so it would form until it had pushed the Fermi level back.", "The remaining notes are on the crystal's structure and ground state.", "In r²SCAN, a gap as narrow as this crystal's is often half the real one, or less."], "on_the_method": {"known_error": "Twenty donors' levels were 0.15 eV from measured ones on average, but the seven deeper than 0.1 eV were 0.4 off and the worst 1.4; formation energies were 0.5 eV off for Schottky and Frenkel pairs, nearly all in halides, and a like calculation of neutral oxygen vacancies was 0.8 eV off."}}, "run_times": {"this_property": ["Our DFT code, r²SCAN single point (6 atoms, 100 k-points): 5 s on 4 vCPUs (Intel Xeon).", "Our DFT code, HSE06 single point with band energies (6 atoms, 216 k-points, bands at 2 k-points): 54 s on 16 vCPUs (Intel Xeon).", "Our DFT code, r²SCAN single point with band energies (6 atoms, 216 k-points, bands at 4 k-points): 5 s on 4 vCPUs (Intel Xeon).", "Our DFT code, r²SCAN DFPT permittivity and Born charges with their ground state (6 atoms, 108 k-points): 2.1 min on 4 vCPUs (Intel Xeon).", "Our DFT code, r²SCAN DFPT Γ-point phonons with their ground state (6 atoms, 108 k-points): 4.4 min on 4 vCPUs (Intel Xeon).", "pydefect, finite-size charge corrections, 8 runs: 2 to 3 s each on 4 vCPUs (AMD EPYC), summing to 22 s.", "Its runs, timed or not, include those on the perfect crystal, and any on an element, but not those behind its hull of competing phases."]}}